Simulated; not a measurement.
{"formula": "TiFeAl2", "space_group": "F-43m", "property": "orbital make-up of the electronic states", "method": {"name": "r²SCAN, with Löwdin's projections of the states", "program": "our DFT code", "known_error": "In our tests on 61 crystals, our DFT code and VASP agreed within 0.05 eV on a centre and 1 point on a share nine times in ten, but another choice of orbitals often changes a share by 10 to 60% of itself, and typically moves a centre by 0.1 eV, or by 0.3 for an early metal's d and 0.7 for a metal's p."}, "notes": ["Our DFT code projects the states on free atoms' orbitals, made orthogonal by Löwdin's method, and our own script averages over energy, so counts and shares are approximate.", "A shell's centre is the mean energy of the middle 80% of its filled states, over all its element's atoms, and its marks are the means around their 10% and 90% points. Its count includes its share of the bonds, so a formally empty shell has one too.", "Energies are from the Fermi level, and states are counted down to −12 eV, or −17 for Ti 3d and Al 3p. A shell may have gaps between its marks, so its centre is a mean and needn't be a level. Weight in a distant band can pull a mark far out, and the centre too.", "Densities of states are of both spins, and are converged to about 5%, except beside narrow peaks and in dips. Those at the Fermi level are averaged over about 0.1 eV, so beside a steep edge they take in its tail.", "The rest of the states lies in shells that aren't named, such as most elements' outer s, or in no orbital, as between the atoms. Most metals' empty p shells aren't projected on, so their neighbours' counts and shares take in part of that weight.", "The remaining notes are on the crystal's structure and ground state.", "r²SCAN puts the magnetic metals Cr, Fe and Co too low in energy beside many of their compounds, so one that has been made can seem unstable, most of all where that element is among its competing phases.", "r²SCAN can give a metal moments that are too large, or that the real one lacks, and can choose the wrong order."], "caution": "The crystal's structure or ground state is in some doubt; see the notes after the results.", "structure": {"cell": {"a": 6.036}, "sites": [["Ti", "4a", 0, 0, 0], ["Fe", "4c", 0.25, 0.25, 0.25], ["Al", "4b", 0.5, 0.5, 0.5], ["Al", "4d", 0.75, 0.75, 0.75]], "relaxed_in": "r²SCAN", "starting_structure": "a calculated one from the Open Quantum Materials Database"}, "values": {"filled_shells": {"Ti 3d": {"electrons_per_atom": 3.1, "centre_eV": -2.02, "lower_mark_eV": -4.9, "upper_mark_eV": -0.7}, "Fe 3d": {"electrons_per_atom": 7.0, "centre_eV": -1.97, "lower_mark_eV": -3.7, "upper_mark_eV": -0.9}, "Al 3p": {"electrons_per_atom": 2.4, "centre_eV": -4.02, "lower_mark_eV": -7.6, "upper_mark_eV": -1.3}}, "states_at_the_fermi_level_per_eV_per_atom": 0.15, "mean_states_per_eV_per_atom_in_ranges_from_the_fermi_level": {"−1.5 to 0 eV": 0.75, "−0.3 to 0 eV": 0.2, "0 to 0.3 eV": 0.24, "0 to 1.5 eV": 0.68}, "shares_at_the_fermi_level_percent": {"Fe 3d": 39, "Ti 3d": 27, "Al 3p": 20, "the rest": 13}, "states_at_the_fermi_level_per_eV_per_atom_of_its_element": {"Ti 3d": 0.17, "Fe 3d": 0.24, "Al 3p": 0.063}}, "ground_state": {"method": "r²SCAN", "program": "our DFT code", "energy_above_hull_meV_per_atom": 87, "magnetic_order": "antiferromagnetic"}, "notes_on_the_results": {"notes": ["Within 1.5 eV of the Fermi level the density of states, per eV and atom and averaged over about 0.1 eV, is highest (1.67) at −1.10 eV. It stays above half of that from −1.78 to −0.88 eV, which reaches beyond those 1.5 eV. Within 1.5 eV of the Fermi level it is lowest (0.15) at −0.05 eV.", "The remaining notes are on the crystal's structure and ground state.", "In its magnetic order, a distortion strains the crystal by up to 0.2%, which is averaged out in the structure that is given."]}, "run_times": {"this_property": ["Our DFT code, r²SCAN single point with density of states (8 atoms, 10×10×10 k-mesh, 18×18×18 k-mesh for the density of states, spin-polarised): 49 s on 16 vCPUs (AMD EPYC)."]}}